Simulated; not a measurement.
{"formula": "LiVO2", "space_group": "R-3m", "property": "the elastic constants, and the bulk, shear and Young's moduli, in HSE06+D3", "method": {"name": "small strains in HSE06, starting from the crystal as relaxed in HSE06+D3", "program": "dft", "run_in": "HSE06+D3", "as_run": ["The DFT code strained the relaxed crystal in HSE06+D3. Its stresses aren't corrected for its coarse k-mesh, since we make no such correction for a magnetic insulator."], "in_general": "The crystal is relaxed in HSE06, with D3 dispersion if its ground state is in HSE06+D3 or has layers, chains or molecules, and strained slightly along each independent direction, in its magnetic order. Each cell's atoms are relaxed on a coarse k-mesh, and r²SCAN's change of stress on a fine one corrects for that, except in magnetic, correlated or nearly gapless insulators. The moduli are Hill's means at 0 K. The DFT code relaxes the crystal and each strained cell's atoms, and gives the stresses. Our own scripts combine them and fit the constants."}, "notes": ["The DFT code strained the relaxed crystal in HSE06+D3. Its stresses aren't corrected for its coarse k-mesh, since we make no such correction for a magnetic insulator."], "values": {"bulk_modulus_in_HSE06+D3_in_GPa": 147, "shear_modulus_in_HSE06+D3_in_GPa": 96, "Young's_modulus_in_HSE06+D3_in_GPa": 237}, "structure": {"cell": {"a": 2.877, "c": 14.215}, "sites": [["Li", "3a", 0, 0, 0], ["V", "3b", 0, 0, 0.5], ["O", "6c", 0, 0, 0.245]], "relaxed_in": "HSE06+D3", "starting_structure": "a calculated one from the Materials Project"}, "notes_on_the_results": {"notes": ["Elastic constants in GPa (atoms relaxed under strains of about 1%, x along a and y in the plane of a and b, averaged over magnetic domains): C₁₁ = 329, C₁₂ = 87.3, C₁₃ = 62.8, C₃₃ = 256, C₄₄ = 72.6, C₁₄ = −13.0.", "A polycrystal, by Hill's mean: bulk modulus 147 GPa, shear modulus 96.2 GPa, Young's modulus 237 GPa, Poisson's ratio 0.23."]}, "run_times": {"this_calculation": ["HSE06+D3 relaxation in a fixed cell for the elastic constants, 9 runs (8 atoms, 128 k-points, spin-polarised): from 17 s (3 steps) to 46 s (4 steps) on 16 vCPUs, summing to 3.9 min."]}}